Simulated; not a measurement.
{"formula": "Ba3Fe2ZrO8", "space_group": "P-3m1", "property": "orbital make-up of the electronic states", "method": {"name": "r²SCAN+U (U = 2.5 eV on Fe), with Löwdin's projections of the states", "program": "our DFT code", "known_error": "In our tests on eleven compounds of Cr to Ni, VASP's U, which acts on other orbitals than our DFT code's, gave the d states 1 to 9 points more of the valence edge, in one made the lowest empty state another band's, and moved the d states' centre up by up to 0.4 eV and the anion's p down by up to 0.6 in the five where those were compared, while another choice of orbitals often changes a share by 10 to 60% of itself."}, "notes": ["Our DFT code projects the states on free atoms' orbitals, made orthogonal by Löwdin's method, and our own script averages over energy, so counts and shares are approximate.", "A shell's centre is the mean energy of the middle 80% of its filled states, over all its element's atoms, and its marks are the means around their 10% and 90% points. Its count includes its share of the bonds, so a formally empty shell has one too.", "What a shell has below the lowest energy that is counted, as in the 2s bands of N, O and F, is left out, so its count can be short.", "Energies are from the valence-band top, and states are counted down to −12 eV, or −17 for Ba 5p. A shell may have gaps between its marks, so its centre is a mean and needn't be a level. Weight in a distant band can pull a mark far out, and the centre too.", "The U lowers the filled states of the shell that it acts on and raises the empty ones, so these figures depend on its size.", "The shares of the highest filled and the lowest empty state are means over any states that are degenerate with them. Those within 0.3 eV can differ, since a flatter band nearby can outweigh that state.", "The rest of the states lies in shells that aren't named, such as most elements' outer s, or in no orbital, as between the atoms. Most metals' empty p shells aren't projected on, so their neighbours' counts and shares take in part of that weight.", "The empty d shell of Ba is projected on for the shares, and not for the counts.", "The d shell of Ba is wide enough to take in part of the neighbours' states, so its weight in the filled states can be too high.", "These states are calculated without spin–orbit coupling, which would split Ba 5p.", "The remaining notes are on the crystal's structure and ground state.", "In our tests on oxides, the gap in r²SCAN with a U missed measured ones by 0.5 eV on average, and was about as often too wide as too narrow.", "r²SCAN+U can choose the wrong magnetic order, or give one to a crystal that really has none."], "structure": {"cell": {"a": 5.882, "c": 7.485}, "sites": [["Ba", "1a", 0, 0, 0], ["Ba", "2d", "1/3", "2/3", 0.341], ["Fe", "2d", "1/3", "2/3", 0.7795], ["Zr", "1b", 0, 0, 0.5], ["O", "2d", "1/3", "2/3", 0.0184], ["O", "6i", 0.1642, 0.8358, 0.6689]], "relaxed_in": "r²SCAN+U (U = 2.5 eV on Fe)", "starting_structure": "a calculated one from the Alexandria database"}, "values": {"filled_shells": {"Ba 5p": {"electrons_per_atom": 5.9, "centre_eV": -11.06, "lower_mark_eV": -11.6, "upper_mark_eV": -10.1}, "Fe 3d": {"electrons_per_atom": 5.8, "centre_eV": -4.77, "lower_mark_eV": -6.0, "upper_mark_eV": -0.9}, "Zr 4d": {"electrons_per_atom": 1.9, "centre_eV": -3.31, "lower_mark_eV": -5.8, "upper_mark_eV": -1.8}, "O 2p": {"electrons_per_atom": 5.2, "centre_eV": -2.02, "lower_mark_eV": -4.3, "upper_mark_eV": -0.4}}, "shares_within_0.3_eV_of_the_valence_band_top_percent": {"O 2p": 77, "Fe 3d": 15, "Ba 5d": 3, "Zr 4d": 1, "the rest": 4}, "shares_within_0.3_eV_of_the_conduction_band_bottom_percent": {"Fe 3d": 77, "Zr 4d": 9, "O 2p": 8, "Ba 5d": 3, "the rest": 2}, "shares_of_the_highest_filled_state_percent": {"O 2p": 75, "Fe 3d": 16, "Ba 5d": 2, "Zr 4d": 1, "the rest": 7}, "shares_of_the_lowest_empty_state_percent": {"Fe 3d": 73, "Zr 4d": 12, "O 2p": 7, "Ba 5d": 6, "the rest": 1}}, "ground_state": {"method": "r²SCAN+U", "program": "our DFT code", "energy_above_hull_meV_per_atom": 62, "magnetic_order": "antiferromagnetic"}, "notes_on_the_results": {"notes": ["The highest energy at which Ba 5p holds most of the states is −10.55 eV, and the next band begins 4.55 eV above that."]}, "run_times": {"this_property": ["Our DFT code, r²SCAN+U single point with density of states, 2 runs (14 atoms, 100 k-points, 968-point k-mesh for the density of states, spin-polarised): 52 to 74 s each on 16 vCPUs (AMD EPYC).", "Of these, the runs added for the analysis of the shells (methods run: r²SCAN+U) used 14 vCPU-minutes.", "Of these, the runs added for the analysis of the band edges (methods run: r²SCAN+U) used 20 vCPU-minutes.", "A calculation may also rest on runs that weren't added for it."]}}